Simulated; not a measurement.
{"formula": "Mg5Al", "space_group": "P1", "property": "Bader charges", "method": {"name": "r²SCAN, with Bader's analysis of the density", "program": "our DFT code", "known_error": "In our tests on over 100 crystals, our DFT code's and VASP's mean charges of an element differed by 0.01 e in the median, and by about 0.3 e at most, in perchlorates, where our DFT code's match a calculation with all the electrons."}, "notes": ["A Bader charge is not an oxidation state: in a salt it's usually smaller, and in an alloy it also counts how the atoms share the space.", "Our own script averages the atoms' charges, and gives any maximum of the density on a bond between two like atoms of a non-metal or metalloid to those atoms.", "Electrons between the atoms, as in an electride, count as an atom's unless the density has a maximum there."], "caution": "Some of these results are doubtful; see the notes after them.", "values": {"mean_charges_e": {"Mg": null, "Al": -2.51}, "mean_basin_volumes_Å3": {"Mg": 12.8, "Al": 43.5}, "electrons_outside_the_atoms_per_formula_unit": null}, "structure": {"cell": {"a": 3.137, "b": 5.946, "c": 7.368, "alpha": 104.92, "beta": 89.82, "gamma": 105.25}, "sites": [["Mg", "1a", 0, 0, 0], ["Mg", "1a", 0.0479, 0.1016, 0.6179], ["Mg", "1a", 0.3243, 0.6491, 0.6762], ["Mg", "1a", 0.3763, 0.7564, 0.268], ["Mg", "1a", 0.6592, 0.3204, 0.3332], ["Al", "1a", 0.7172, 0.4358, 0.9466]], "relaxed_in": "r²SCAN", "starting_structure": "a calculated one from the Alexandria database"}, "ground_state": {"method": "r²SCAN", "program": "our DFT code", "energy_above_hull_meV_per_atom": 31, "magnetic_order": "none"}, "notes_on_the_results": {"notes": ["The density has maxima away from the nuclei, whose 2.09 electrons per formula unit belong to no atom.", "Some are so faint that a small change of the density could remove them. Mg has +0.92 e with them and about +0.50 without, so its charge is not settled.", "The basins leave out 16% of the cell, where the density is under 0.001 electrons per bohr³ or belongs to no atom.", "The remaining notes are on the crystal's structure and ground state.", "The crystal's structure is within 0.1 Å of space group Cm."]}, "run_times": {"this_property": ["Our DFT code, r²SCAN single point with Bader charges (6 atoms, 756 k-points): 18 s on 16 vCPUs (AMD EPYC)."]}}